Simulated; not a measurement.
{"formula": "Ag2HgSnS4", "space_group": "Pmn2_1", "property": "surface energy and band edges", "of": {"face": "(1 2 0)", "termination": "AgS, with HgS at 0.40 Å and AgS at 1.63 Å beneath it as cut"}, "method": {"name": "r²SCAN+rVV10 on a slab", "program": "dft"}, "notes": ["The cut isn't flat, but goes round some atoms.", "The cut breaks 6.7 Ag–S (2.54 Å) and 1.7 Hg–S (2.58 Å) bonds per nm², for the two new faces together.", "The slab is bare and stoichiometric. A learned potential (PET-OMat) chose its cut and starting positions, from which r²SCAN+rVV10 relaxed it.", "The values leave out spin–orbit coupling.", "The remaining notes are on the crystal's structure and ground state.", "r²SCAN+rVV10 puts Cu's and Ag's filled d levels too high, so such a compound's gap is typically 0.6 to 1.1 eV too narrow, and can close."], "caution": "Some of these results are doubtful; see the notes after them.", "structure": {"cell": {"a": 8.003, "b": 7.174, "c": 6.772}, "sites": [["Ag", "4b", 0.2545, 0.1692, 0], ["Hg", "2a", 0, 0.647, 0.0154], ["Sn", "2a", 0, 0.3323, 0.5142], ["S", "2a", 0, 0.3208, 0.158], ["S", "2a", 0, 0.6474, 0.6361], ["S", "4b", 0.243, 0.1636, 0.6296]], "relaxed_in": "r²SCAN+rVV10", "starting_structure": "a calculated one from the Materials Project", "slab": {"atoms": 64, "thickness_A": 13.1, "surface_cell": {"a": 6.77, "b": 17.54, "gamma": 90.0}}}, "values": {"surface_energy_J_per_m2": null, "ionisation_energy_eV": null, "electron_affinity_eV": null}, "ground_state": {"method": "r²SCAN+rVV10", "program": "dft", "energy_above_hull_meV_per_atom": 17, "magnetic_order": "none"}, "notes_on_the_results": {"notes": ["More than 3.5 Å below the face, neighbouring atoms move 0.5 Å against each other as the slab relaxes, so it may no longer be a piece of this crystal. So its figures are unreliable, and none is given as a value."], "on_the_method": {"known_error": "None applies, since it gives no value."}}, "run_times": {"this_property": ["The learned potential PET-OMat, first guess at the structure, which DFT may not use (16 atoms): 8 s on 4 vCPUs (Intel Xeon).", "The learned potential PET-OMat, screening and relaxations of candidate slabs, 3 runs (at most 128 atoms): from 52 s (1 face) to 9.4 min (14 faces) on 16 vCPUs, summing to 12 min.", "r²SCAN+rVV10 relaxation in a fixed cell, 4 runs (cell with vacuum): from 46 s (48 atoms, 12 k-points, 6 steps) to 1.8 min (64 atoms, 8 k-points, 7 steps) on 16 vCPUs, summing to 4.8 min.", "r²SCAN+rVV10 single point, 5 runs: from 23 s (16 atoms, 110 k-points) to 96 s (32 atoms, 20 k-points, cell with vacuum) on 4 vCPUs, summing to 4.1 min.", "r²SCAN+rVV10 single point, 3 runs (cell with vacuum): from 26 s (32 atoms, 15 k-points) to 49 s (64 atoms, 10 k-points) on 16 vCPUs (AMD EPYC), summing to 1.9 min.", "r²SCAN+rVV10 single point with band energies (48 atoms, 20 k-points, bands at 16 k-points, cell with vacuum): 76 s on 16 vCPUs (AMD EPYC).", "r²SCAN+rVV10 single point with band energies (16 atoms, 54 k-points, bands at 1 k-point): 23 s on 4 vCPUs (AMD EPYC).", "HSE06 single point, 2 runs: 35 s (16 atoms, 54 k-points) and 74 s (32 atoms, 6 k-points, cell with vacuum) on 16 vCPUs (AMD EPYC).", "Together these used 6.1 vCPU-hours.", "These runs were for 3 cuts of its faces together."]}}